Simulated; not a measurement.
{"formula": "Ti2GeC", "space_group": "P6_3/mmc", "property": "band gap", "method": {"name": "HSE06, without phonons or spin–orbit coupling", "program": "dft", "known_error": "In our tests HSE06 closed several narrow gaps, of up to 0.3 eV, and an optical one of 0.75 eV. A zero can also be false where the real crystal has a lower symmetry."}, "values": {"band_gap_eV": 0.0}, "measured": ["Measured: band gap 0 eV (a metal, no gap)."], "structure": {"cell": {"a": 3.086, "c": 12.896}, "sites": [["Ti", "4f", "1/3", "2/3", 0.5893], ["Ge", "2c", "1/3", "2/3", 0.25], ["C", "2a", 0, 0, 0]], "relaxed_in": "r²SCAN", "starting_structure": "a calculated one from the Materials Project"}, "ground_state": {"method": "r²SCAN", "program": "dft", "energy_above_hull_meV_per_atom": 0, "band_gap_eV": 0.0, "magnetic_order": "none"}, "run_times": {"this_property": ["HSE06 single point with band energies (8 atoms, 243 k-points, bands at 7 k-points): 2.2 min on 16 vCPUs (AMD EPYC)."]}}